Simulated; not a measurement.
{"formula": "Sr4AuSb2", "space_group": "R-3m", "property": "Bader charges", "method": {"name": "r²SCAN+rVV10, with Bader's analysis of the density", "program": "our DFT code", "known_error": "In our tests on over 100 crystals, our DFT code's and VASP's mean charges of an element differed by 0.01 e in the median, and by about 0.3 e at most, in perchlorates, where our DFT code's match a calculation with all the electrons."}, "notes": ["A Bader charge is not an oxidation state: in a salt it's usually smaller, and in an alloy it also counts how the atoms share the space.", "Our own script averages the atoms' charges, and gives any maximum of the density on a bond between two like atoms of a non-metal or metalloid to those atoms.", "Electrons between the atoms, as in an electride, count as an atom's unless the density has a maximum there.", "The values leave out spin–orbit coupling."], "structure": {"cell": {"a": 5.517, "c": 27.21}, "sites": [["Sr", "6c", 0, 0, 0.1221], ["Sr", "6c", 0, 0, 0.3716], ["Au", "3a", 0, 0, 0], ["Sb", "6c", 0, 0, 0.246]], "relaxed_in": "r²SCAN+rVV10", "starting_structure": "a calculated one from the Alexandria database"}, "values": {"mean_charges_e": {"Sr": 1.34, "Au": -1.26, "Sb": -2.05}, "mean_basin_volumes_Å3": {"Sr": 22.1, "Au": 36.3, "Sb": 57.2}}, "ground_state": {"method": "r²SCAN+rVV10", "program": "our DFT code", "energy_above_hull_meV_per_atom": 78, "magnetic_order": "none"}, "notes_on_the_results": {"notes": ["The remaining notes are on the crystal's structure and ground state.", "Spin–orbit coupling takes the ground state's density of states at the Fermi level from 0.40 to 0.54 per eV per atom."]}, "run_times": {"this_property": ["Our DFT code, r²SCAN+rVV10 single point with Bader charges (7 atoms, 392 k-points): 22 s on 4 vCPUs (AMD EPYC)."]}}